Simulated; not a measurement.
{"about": "The threshold displacement energy is the least kinetic energy that one atom of a crystal has to be given for a defect to be left behind. It decides which ions and electrons damage the crystal in plasma etching, ion implantation and electron microscopy, and it depends strongly on the direction of the kick.", "case": "P, bonded to 4 In, in InP (zinc blende structure), kicked in one direction (about 3° off [−1 −1 −1], 3° from pointing at a bonded neighbour)", "series": ["Displacing P, bonded to 4 In, in InP (zinc blende structure), as the kick's direction (indexed in cubic axes) changes", "Displacing an atom X, bonded to 4 A, in crystals AX of the zinc blende structure, with the kick's direction fixed (about 3° off [−1 −1 −1], 3° from pointing at a bonded neighbour), as the crystal changes"], "method": "Born–Oppenheimer molecular dynamics in r²SCAN, in VASP (plane waves to 300 eV, the PAW files In_d_GW, P, one mean-value k-point, no spin, and Gaussian smearing of 0.1 eV), in a cell of 144 atoms at the lattice constants of r²SCAN. One atom of the relaxed crystal is given the kick, and our own velocity Verlet integrator moves the atoms on VASP's forces. Friction on the half of the atoms that lie farthest from the kick stands in for the rest of the crystal. A trajectory ends once every atom is back on a site of its own element, though not necessarily its first one, or once the damage has stopped changing. What is left is then relaxed, and counts as damage if an atom is still out of place and the cell lies over 0.5 eV above the perfect one. The kick is raised in strides of 20%, or more while no atom gets far, and the first stride that leaves damage is halved. Where an atom first went over 1.8 bonds and came back, at under two thirds of the threshold, the kicks 9.5% on either side are tried too.", "limits": "The nuclei are classical and start at rest, with no thermal or zero-point motion, which would blur the threshold. The electrons stay in their lowest state without spin, so excited states and doping play no part. The cell as a whole is neutral, though a vacancy and an interstitial in it can take opposite charges. Damage counts as lasting if it's still there at the end, however small the barrier to its healing, so much of it may not survive at room temperature. A stronger kick doesn't always leave more damage, and a narrow window of damage can be missed between the kicks that were tried, or below them.", "tests_of_the_method": "The cell's size, the friction and the rules for ending a trajectory were tested without DFT, on 180 thresholds in eight classical models of Si, diamond, SiC, GaN, CdTe, quartz and MgO, against longer runs in cells of about 4,000 atoms with no friction, and with the damage relaxed in both. Of the thresholds for any damage, 60% were the same and 86% within 20%, but 8% differed by over a factor of 1.5, and those for a vacancy and an interstitial did about as well. In the same models a search in steps of 9.5% found a lower window of damage in a tenth of the cases, a median 30% lower. The PAW files' errors at short range are from two free atoms' energy in r²SCAN, in VASP at 400 eV, less that with all electrons, in PySCF. Of 24 relaxed vacancy–interstitial pairs that were drawn at random (in Al2O3, AlN, GaAs, Ge, MgO, Si3N4, SiC, SiGe, SiO2), and run for 0.5 ps at about 250 K, 24 lasted. ", "lab_check": "In tetrahedral semiconductors this method passed its check against measurements. It sets r²SCAN's least threshold for a vacancy and an interstitial, over 10 to 16 directions, against one study's least threshold for each atom, as measured by irradiation with electrons: Si in Si, 10.4 against 12.9 eV (−19%, Loferski and Rappaport, Phys. Rev. 111, 432 (1958)); Ge in Ge, 9.52 against 14.5 eV (−34%, Loferski and Rappaport, Phys. Rev. 111, 432 (1958)); C in diamond, 31.1 against 35 eV (−11%, Phys. Rev. B 14, 3690 (1976)); C in SiC (3C), 18 against 21 eV (−14%, Limoge, C. R. Physique 9, 370 (2008)); As in GaAs, 10.4 against 10 eV (+4%, Barry et al., IEEE Trans. Nucl. Sci. 37, 1726 (1990)); P in InP, 10.4 against 8 eV (+30%, Massarani and Bourgoin, Phys. Rev. B 34, 2470 (1986)); Ga in GaN, 23.7 against 19 eV (+25%, IEEE Trans. Nucl. Sci. (2002)). The median error is 19%, against a pass mark of 25%. Of the 13 pairs whose measured values differ by a factor of 1.5 or more, 11 are in the right order, against a mark of 80%, and the error in their log ratios is 32% of those ratios' size, against a mark of 50%. Our rule for an empty site was changed after InP's first results had been seen. That is 7 of the 14 atoms that were planned, and the rest were left out for their cost and their little use in chips. Indium in InP wasn't among them, as its two measurements disagree (3 to 4 eV, and 6.7), but our 10.4 eV is at least 55% over both, and with 6.7 the pairs' order would just miss its mark. Our damage may be among any element and has to last only a picosecond or less, whereas a measurement is put down to one element, and sees only defects that last far longer.", "crystal_in_r²SCAN": {"name": "InP (zinc blende structure)", "axes_in_which_directions_are_indexed_Å": {"a": [5.902, 0.0, 0.0], "b": [0.0, 5.902, 0.0], "c": [0.0, 0.0, 5.902]}, "volume_per_atom_Å³": 25.7, "masses_Da": {"In": 114.82, "P": 30.97}, "shortest_distance_between_the_supercell's_images_Å": 17.2, "the_struck_atom's_bonds_Å": {"In": [2.56, 2.56, 2.56, 2.56]}, "the_struck_atom's_Bader_charge": -0.93, "mean_Bader_charges": {"In": 0.93, "P": -0.93}}, "direction": {"name": "about 3° off [−1 −1 −1], 3° from pointing at a bonded neighbour", "unit_vector": [-0.535, -0.607, -0.587], "atoms_near_its_line": [{"element": "In", "ahead_Å": 2.55, "aside_Å": 0.13}, {"element": "P", "ahead_Å": 3.31, "aside_Å": 2.54}, {"element": "P", "ahead_Å": 3.37, "aside_Å": 2.46}, {"element": "P", "ahead_Å": 3.52, "aside_Å": 2.24}]}, "threshold_displacement_energy_in_r²SCAN": {"for_any_lasting_damage": {"eV": 16.4, "between_eV": [15.7, 17.2]}, "for_a_vacancy_and_an_interstitial": {"eV": 16.4, "between_eV": [15.7, 17.2]}, "about": "Each is the middle of the two kicks that it lies between. The second needs an empty site: one that is left over when as many sites as possible are each given an atom of their own, within 0.8 of their shortest bond, or 0.65 for an atom of another element that has a nearer site. The second is usually sought up to three times the first, or 153 eV. The first also counts switched bonds and swapped atoms, if they cost over 0.5 eV. Either counts damage among any of the crystal's elements, and not only the struck one."}, "kicks_tried_in_r²SCAN": [{"kick_eV": 6.91, "outcome": "no damage: the crystal healed", "farthest_move_of_the_struck_atom_Å": 2.01, "most_kinetic_energy_of_another_atom_eV": 3.0, "fs": 306, "steps": 83, "drift_in_energy_as_percent_of_the_kick": 2.6}, {"kick_eV": 8.29, "outcome": "no damage: the crystal healed", "farthest_move_of_the_struck_atom_Å": 2.17, "most_kinetic_energy_of_another_atom_eV": 3.7, "fs": 337, "steps": 96, "drift_in_energy_as_percent_of_the_kick": 2.5}, {"kick_eV": 9.95, "outcome": "no damage: the crystal healed", "farthest_move_of_the_struck_atom_Å": 2.34, "most_kinetic_energy_of_another_atom_eV": 4.6, "fs": 379, "steps": 114, "drift_in_energy_as_percent_of_the_kick": 2.5}, {"kick_eV": 11.9, "outcome": "no damage: the crystal healed", "farthest_move_of_the_struck_atom_Å": 2.52, "most_kinetic_energy_of_another_atom_eV": 5.6, "fs": 496, "steps": 149, "drift_in_energy_as_percent_of_the_kick": 3.0}, {"kick_eV": 14.3, "outcome": "no damage: the crystal healed", "farthest_move_of_the_struck_atom_Å": 2.78, "most_kinetic_energy_of_another_atom_eV": 7.0, "fs": 493, "steps": 145, "drift_in_energy_as_percent_of_the_kick": 3.1}, {"kick_eV": 15.7, "outcome": "no damage: the crystal healed", "farthest_move_of_the_struck_atom_Å": 2.93, "most_kinetic_energy_of_another_atom_eV": 7.8, "fs": 552, "steps": 150, "drift_in_energy_as_percent_of_the_kick": 0.9}, {"kick_eV": 17.2, "outcome": "damage (empty sites: 1 In; atoms between sites or sharing one: 1 In)", "farthest_move_of_the_struck_atom_Å": 3.56, "most_kinetic_energy_of_another_atom_eV": 8.6, "stored_energy_eV": 5.48, "fs": 1164, "steps": 259, "drift_in_energy_as_percent_of_the_kick": 4.9}], "course_of_the_weakest_damaging_kick_in_r²SCAN": {"kick_eV": 17.2, "columns": ["fs", "the struck atom's distance from its site, Å", "its kinetic energy, eV", "the cell's potential energy, eV"], "rows": [[4.39, 0.45, 15.58, 1.59], [5.53, 0.56, 14.36, 2.79], [7.99, 0.78, 10.09, 6.91], [12.92, 1.03, 0.45, 14.38], [18.62, 0.9, 4.21, 5.25], [26.02, 0.47, 7.63, 0.82], [39.32, 0.54, 6.49, 2.9], [57.67, 1.57, 5.67, 4.79], [87.47, 2.82, 1.2, 11.58], [132.72, 3.0, 0.37, 12.56], [195.33, 3.42, 0.31, 13.61], [289.25, 3.27, 0.27, 13.12], [435.34, 2.64, 0.06, 12.66], [650.77, 1.19, 0.96, 10.87], [976.09, 0.67, 0.22, 9.35]], "highest_potential_energy": {"eV": 14.71, "as_percent_of_the_kick": 86, "fs": 247.5, "the_struck_atom's_distance_from_its_site_Å": 3.51}, "most_kinetic_energy_of_another_atom": {"element": "In", "eV": 8.63, "fs": 24.4}, "closest_approaches_Å": {"In–In": 2.67, "In–P": 1.6, "P–P": 1.96}, "error_of_the_PAW_files_for_two_free_atoms_that_close_as_percent_of_the_kick": {"In–P": -0.6, "P–P": -0.2}}, "what_it_leaves_in_r²SCAN": {"kick_eV": 17.2, "the_struck_atom_ends": "on its own site, 0.3 Å from its start", "empty_sites": [{"element": "In", "from_the_struck_atom's_site_Å": 2.56}], "atoms_out_of_place": 1, "those_atoms": [{"atom": "another In (number 118)", "moved_Å": 4.97, "nearest_site": "P", "from_that_site_Å": 2.51, "from_the_nearest_empty_site_or_its_periodic_image_Å": 4.97, "neighbours_Å": [["P", 2.54], ["P", 2.54], ["P", 2.54], ["P", 2.62], ["In", 3.21], ["In", 3.21], ["In", 3.21], ["In", 3.21]]}], "atoms_that_took_a_like_atom's_site": 0, "stored_energy_eV": 5.48, "stored_as_percent_of_the_kick": 32}, "energies_by_method": {"about": "Single points in VASP, without spin, on the r²SCAN structures from the kick of 17.2 eV, each less the perfect cell's energy in the same method. They show how far the methods agree on the energies behind the threshold, and aren't thresholds themselves.", "potential_energy_of_its_highest_frame": {"r²SCAN": {"eV": 14.71}, "PBEsol": {"eV": 13.02, "percent_over_r²SCAN": -11.5}, "RPBE": {"eV": 13.27, "percent_over_r²SCAN": -9.8}, "HSE06": {"eV": 15.13, "percent_over_r²SCAN": 2.9}, "with_other_settings": {"r²SCAN on four k-points": {"eV": 14.64, "percent_over_r²SCAN": -0.4}, "r²SCAN at 500 eV, with the PAW files In_d_GW, P_h": {"eV": 14.76, "percent_over_r²SCAN": 0.4}}, "the_methods_agree_on_its_sign": true}, "energy_stored_in_the_relaxed_damage": {"r²SCAN": {"eV": 5.48}, "PBEsol": {"eV": 4.84, "percent_over_r²SCAN": -11.7}, "RPBE": {"eV": 4.85, "percent_over_r²SCAN": -11.5}, "HSE06": {"eV": 5.64, "percent_over_r²SCAN": 3.0}, "with_other_settings": {"r²SCAN on four k-points": {"eV": 5.49, "percent_over_r²SCAN": 0.2}, "r²SCAN at 500 eV, with the PAW files In_d_GW, P_h": {"eV": 5.54, "percent_over_r²SCAN": 1.1}}, "the_methods_agree_on_its_sign": true}, "spin": "In r²SCAN, a start from parallel moments on the atoms around the damage finds no lower state with spin."}, "projectiles_from_r²SCAN's_threshold_for_any_damage": {"about": "The least energy with which each could hand a free atom of this element 16.4 eV, in one head-on collision. These aren't a real ion's thresholds: it loses energy on its way in and pushes on several atoms at once, but in a compound can hand on more by way of another element's atom.", "ions_eV": {"H": 134.0, "He": 40.5, "B": 21.4, "F": 17.4, "Ar": 16.7, "As": 19.8, "Xe": 26.5}, "electron_keV": 194.0}, "repeats": [{"method": "r²SCAN as above, in steps of 9.5% down to half the threshold, to see whether the search had passed over a window of damage", "kicks_that_left_no_damage_eV": [8.29, 9.09, 9.95, 10.9, 11.9, 13.1, 14.3, 15.7], "kicks_that_left_damage_eV": []}], "doubts": ["Some of these results are doubtful; see the notes after them."], "structures": {"about": "Lengths are in Å, positions are Cartesian, and atoms are counted from 0.", "primitive_cell": {"symbols": ["In", "P"], "cell": [[0.0, 2.951, 2.951], [2.951, 0.0, 2.951], [2.951, 2.951, 0.0]], "positions": [[5.9021, 2.951, 2.951], [1.4755, 1.4755, 1.4755]]}, "struck_atom_of_the_primitive_cell": 1, "supercell_in_primitive_vectors": [[-5, 2, 2], [-2, 5, -1], [2, 1, -5]], "struck_atom_of_the_supercell": {"number": 1, "starts_at": [16.231, -10.329, -1.476]}, "supercell_after_the_kick_of_17.2_eV": {"symbols": ["In", "P", "In", "P", "In", "P", "In", "P", "In", "P", "In", "P", "In", "P", "In", "P", "In", "P", "In", "P", "In", "P", "In", "P", "In", "P", "In", "P", "In", "P", "In", "P", "In", "P", "In", "P", "In", "P", "In", "P", "In", "P", "In", "P", "In", "P", "In", "P", "In", "P", "In", "P", "In", "P", "In", "P", "In", "P", "In", "P", "In", "P", "In", "P", "In", "P", "In", "P", "In", "P", "In", "P", "In", "P", "In", "P", "In", "P", "In", "P", "In", "P", "In", "P", "In", "P", "In", "P", "In", "P", "In", "P", "In", "P", "In", "P", "In", "P", "In", "P", "In", "P", "In", "P", "In", "P", "In", "P", "In", "P", "In", "P", "In", "P", "In", "P", "In", "P", "In", "P", "In", "P", "In", "P", "In", "P", "In", "P", "In", "P", "In", "P", "In", "P", "In", "P", "In", "P", "In", "P", "In", "P", "In", "P"], "cell": [[11.8041, -8.8531, -8.8531], [11.8041, -8.8531, 8.8531], [-11.8041, -8.8531, 8.8531]], "positions": [[20.59, -8.9, -0.04], [16.07, -10.5, -1.64], [20.63, -11.83, 2.94], [16.24, -13.26, 1.45], [20.68, -14.77, 5.9], [16.24, -16.23, 4.42], [23.62, -11.84, 5.92], [19.18, -13.3, 4.43], [20.69, -17.71, 8.85], [16.24, -19.19, 7.38], [14.75, -5.94, -2.94], [10.36, -7.39, -4.41], [14.84, -8.95, -0.09], [10.4, -10.31, -1.46], [17.68, -5.91, -0.01], [13.29, -7.41, -1.47], [14.75, -11.8, 2.92], [10.36, -13.26, 1.46], [17.67, -8.86, 2.94], [13.29, -10.32, 1.45], [14.77, -14.74, 5.87], [10.32, -16.23, 4.41], [17.71, -11.8, 5.9], [13.29, -13.28, 4.42], [20.64, -8.86, 5.92], [16.22, -10.34, 4.43], [14.76, -17.71, 8.85], [10.34, -19.17, 7.39], [17.76, -14.75, 8.86], [13.31, -16.26, 7.33], [20.66, -11.81, 8.87], [16.24, -13.3, 7.39], [14.77, -20.69, 11.82], [10.32, -22.15, 10.33], [11.83, -5.93, -0.01], [7.4, -7.38, -1.48], [8.88, -11.81, 2.94], [4.44, -13.29, 1.48], [11.83, -8.86, 2.92], [7.4, -10.33, 1.47], [14.76, -5.91, 2.94], [10.34, -7.37, 1.49], [8.83, -14.77, 5.87], [4.43, -16.26, 4.45], [11.82, -11.79, 5.87], [7.37, -13.27, 4.41], [14.76, -8.85, 5.9], [10.33, -10.31, 4.42], [17.68, -5.89, 5.93], [13.28, -7.38, 4.42], [11.84, -14.71, 8.67], [7.37, -16.22, 7.37], [14.87, -11.7, 8.81], [10.29, -13.24, 7.33], [17.7, -8.86, 8.89], [13.27, -10.32, 7.39], [11.84, -17.88, 11.85], [7.37, -19.18, 10.34], [15.09, -14.68, 11.88], [10.37, -16.18, 10.38], [5.95, -8.85, 2.96], [1.5, -10.37, 1.45], [8.85, -5.9, 2.95], [4.47, -7.41, 1.44], [11.8, -2.96, 2.95], [7.37, -4.41, 1.51], [5.91, -11.81, 5.9], [1.48, -13.29, 4.43], [8.85, -8.84, 5.89], [4.44, -10.32, 4.41], [11.8, -5.9, 5.89], [7.37, -7.35, 4.44], [8.84, -11.78, 8.84], [4.42, -13.28, 7.37], [11.81, -8.8, 8.86], [7.37, -10.31, 7.37], [14.75, -5.91, 8.87], [10.33, -7.36, 7.37], [8.67, -14.72, 11.85], [4.41, -16.25, 10.31], [11.87, -11.47, 11.88], [7.33, -13.24, 10.3], [14.68, -8.92, 11.92], [10.3, -10.28, 10.3], [11.87, -14.68, 15.09], [7.33, -16.26, 13.32], [5.84, -3.02, 3.06], [1.5, -4.4, 1.47], [8.83, -0.03, 2.97], [4.44, -1.46, 1.55], [3.06, -8.9, 6.01], [-1.51, -10.38, 4.46], [5.84, -5.79, 5.83], [1.5, -7.38, 4.45], [8.82, -2.95, 5.91], [4.26, -4.21, 4.64], [2.96, -11.81, 8.86], [-1.47, -13.29, 7.4], [5.9, -8.82, 8.85], [1.46, -10.32, 7.39], [8.83, -5.88, 8.83], [4.44, -7.3, 7.39], [11.79, -2.98, 8.84], [7.35, -4.41, 7.39], [5.87, -11.78, 11.81], [1.48, -13.28, 10.33], [8.85, -8.8, 11.81], [4.42, -10.31, 10.32], [11.81, -5.92, 11.8], [7.37, -7.36, 10.33], [8.8, -11.69, 14.87], [4.42, -13.28, 13.28], [11.91, -8.92, 14.69], [7.38, -10.32, 13.27], [8.85, -14.75, 17.76], [4.42, -16.24, 16.25], [5.88, 2.92, 2.98], [1.5, 1.46, 1.51], [0.08, -5.82, 3.03], [-1.48, -4.4, 4.45], [5.81, -0.09, 6.0], [1.68, -1.65, 4.64], [0.01, -8.85, 8.9], [-4.44, -10.34, 7.4], [2.88, -5.78, 8.78], [-1.51, -7.41, 7.42], [5.82, -2.86, 8.77], [1.68, -4.21, 7.2], [2.94, -8.83, 11.79], [-1.48, -10.33, 10.34], [5.88, -5.88, 11.78], [1.5, -7.35, 10.31], [2.95, -11.8, 14.76], [-1.48, -13.27, 13.29], [5.91, -8.84, 14.76], [1.48, -10.33, 13.27], [5.91, -11.8, 17.72], [1.48, -13.29, 16.23], [0.11, -3.02, 8.79], [-4.42, -4.44, 7.39], [0.0, -5.9, 11.79], [-4.43, -7.38, 10.35], [-0.01, -8.86, 14.72], [-4.45, -10.32, 13.3]]}}, "notes_on_the_results": {"doubts": ["At 17.2 eV the total energy drifted by +0.9 eV, or 5% of the kick."]}, "run_times": ["r²SCAN relaxation of the crystal's own cell in VASP (2 atoms): 157 s on 16 vCPUs (AMD EPYC).", "r²SCAN relaxation in VASP (144 atoms): 1,391 s on 32 vCPUs (AMD EPYC).", "a leg of a r²SCAN trajectory in VASP, 32 runs (144 atoms): 900 to 8,674 s each on 32 vCPUs (AMD EPYC, Intel Xeon).", "r²SCAN relaxation after a trajectory, in VASP (144 atoms): 1,623 s on 32 vCPUs (AMD EPYC).", "single points in VASP (r²SCAN, PBEsol, RPBE), 3 runs (144 atoms): 661 to 1,194 s each on 32 vCPUs (AMD EPYC, Intel Xeon).", "single point in VASP (r²SCAN), 7 runs (144 atoms): 983 to 2,100 s each on 32 vCPUs (AMD EPYC, Intel Xeon).", "single points in VASP (r²SCAN, HSE06), 3 runs (144 atoms): 11,129 to 13,326 s each on 32 vCPUs (AMD EPYC).", "r²SCAN single point in VASP, with Bader's charges by critic2 (144 atoms): 715 s on 32 vCPUs (AMD EPYC)."]}